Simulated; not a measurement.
{"fragment": "ZnBr2", "formula": "ZnBr2", "face": "W(110)", "about": "Part of a network of reactions for the thermal atomic layer deposition of W on itself. The slab was cut from the crystal at rev-vdW-DF2's lattice (a = 3.172 Å), and is 6.7 Å thick, with its lowest 50% of atoms held. In rev-vdW-DF2's tests of this slab with Cl, CO and an adatom, a finer k-mesh than the energies' moved an energy of adsorption by up to 0.04 eV (2.1%), a wider cell (where the site was the same) by 0.010 eV (0.5%), and more held layers by 0.02 eV (0.8%), where the percentages are of those energies' mean size.", "method": "Plane-wave PAW DFT. rev-vdW-DF2 made the structures and vibrations, from starts that learned potentials proposed, and r²SCAN+rVV10, optB88-vdW and RPBE are single points on those structures. optB88-vdW is close kin to rev-vdW-DF2, so their agreement shows little, and RPBE has no dispersion, so it binds large fragments too weakly. A star marks what is adsorbed. Each fragment is alone in its cell on a clean face, where a film that grows is crowded and rough. Energies are electronic, with no zero-point energy unless they say so. The slab is W64, with its lowest 32 atoms held, in a cell of 1.14 nm² by 22.5 Å, with a dipole correction. Its k-mesh is 3×3 for structures and 3×3 for energies, which are extrapolated from a Gaussian smearing of 0.2 eV. Each energy had a search for lower electronic states. rev-vdW-DF2's also tested for a magnet, and the other methods have spin only where it found one. Free molecules and solids were relaxed in rev-vdW-DF2 too, in cells and meshes of their own, and each method has one cutoff for them and the slab. Atoms count as bonded within 1.22 times the sum of their covalent radii plus 0.1 Å, and hollows of different stacking aren't told apart. Wavenumbers are with the slab held still, so by the reduced mass the stretch of a bond to one of its atoms is too low, by up to about half where that atom is much the lighter.", "search": "The learned potential PET-MAD relaxed 112 starts, which were made by docking it at random sites. Another learned potential relaxed 144 more starts. DFT relaxed 2 of the proposed structures.", "known_errors": ["Against 9 binding energies of H, O and small molecules on Ru, Rh and Ir, derived from measurements, the mean absolute error was 0.33 eV (29% of the mean size) in rev-vdW-DF2, 0.49 (43%) in r²SCAN+rVV10, 0.33 (29%) in optB88-vdW and 0.29 (25%) in RPBE. In rev-vdW-DF2, all of them were too strong. RPBE's error is mostly that of NH₃ and two alkanes, which it binds too weakly or not at all. In rev-vdW-DF2, 7 differences between them of over 0.2 eV (0.61 on average) were 25% off, and 100% had the right sign. So rev-vdW-DF2 missed our pass mark (0.2 eV and 25%, with differences under 50% off and 85% right in sign). Trends between faces are barely tested. No measured case had a halogen, a precursor or a large ligand, or was on Mo or a compound.", "In all 26 whole reactions that were checked against tabulated enthalpies (of metal halides, carbonyls and RuO₄), all four methods put the way from the gaseous precursor to the film too far uphill, by a mean 1.6 to 1.9 eV a molecule (47% to 57% of the mean size). Their spread doesn't show this error, and how it's shared among the steps is unknown.", "A random 75 early fragments were searched again, about three times as hard and from another seed. In rev-vdW-DF2 that found a state over 0.1 eV lower (3% of a mean formation energy) in 6 of them, by at most 0.8 eV. The larger ones among them had had about 50 to 65 starts on PET-MAD, where later ones have 112."], "first_starts_that_became_something_else_on_PET-MAD": {"Zn* + 2 Br*": 58, "ZnBr* + Br*": 54}, "outcome": "No minimum was found in which it stays whole. In rev-vdW-DF2 the lowest of its starts relaxed to Zn* + 2 Br*.", "run_times": ["a search for a fragment's poses with the learned potential PET-MAD (67 atoms): 131 s on 16 vCPUs (AMD EPYC).", "relaxations with a learned potential, and not DFT (67 atoms): 17 s on one shared H100.", "rev-vdW-DF2 relaxation of a slab, 3 runs (64 to 67 atoms): 78 to 418 s each on 16 vCPUs (Intel Xeon).", "rev-vdW-DF2 single point on a slab, with a search for lower electronic states, 2 runs (64 atoms): 35 to 337 s each on 16 vCPUs (AMD EPYC).", "r²SCAN+rVV10 single point on a slab, with a search for lower electronic states (64 atoms): 196 s on 16 vCPUs (Intel Xeon).", "optB88-vdW single point on a slab, with a search for lower electronic states (64 atoms): 75 s on 16 vCPUs (AMD EPYC).", "RPBE single point on a slab, with a search for lower electronic states (64 atoms): 36 s on 16 vCPUs (AMD EPYC)."]}